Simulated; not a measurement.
{"formula": "PtAu2Sn4", "space_group": "C2/m", "property": "Mössbauer parameters", "of": {"nucleus": "119Sn"}, "method": {"name": "r²SCAN", "program": "dft", "known_error": "In our tests its isomer shifts missed 27 measured ones by 0.12 mm/s on average, and its splittings were typically a quarter off, and too large for tin(II)."}, "notes": ["The parameters are for atoms at rest. Velocities are for the γ ray of 23.87 keV. The splitting has the sign of eQVzz, for the excited level's tabulated quadrupole moment Q of −132 mb (Stone, IAEA, INDC(NDS)-0833, 2021). A site's number counts its element's sites in the structure's order.", "The isomer shift is against CaSnO₃ or SnO₂, from the density at the nucleus by a straight line that is fitted to the measured shifts of 27 sites. How well it ranks similar crystals hasn't been tested.", "Spin–orbit coupling is left out, which can move the gradients at and beside Pt, Au and Sn. In our tests it moved some heavy elements' by next to nothing, and Bi's in Bi₂Se₃ by over half.", "Where the asymmetry is near 1, the signs and Vzz's axis say little."], "structure": {"cell": {"a": 12.905, "b": 4.222, "c": 6.872, "beta": 120.25}, "sites": [["Pt", "2a", 0, 0, 0], ["Au", "4i", 0.2625, 0, 0.2793], ["Sn", "4i", 0.1034, 0, 0.4567], ["Sn", "4i", 0.3764, 0, 0.0316]], "relaxed_in": "r²SCAN", "starting_structure": "a calculated one from the Alexandria database"}, "values": {"sites": {"Sn1": {"isomer_shift_mm_per_s": 2.14, "quadrupole_splitting_mm_per_s": 0.79, "Vzz_1e21_V_per_m2": 8.27, "asymmetry": 1.0}, "Sn2": {"isomer_shift_mm_per_s": 2.25, "quadrupole_splitting_mm_per_s": -1.52, "Vzz_1e21_V_per_m2": 18.2, "asymmetry": 0.24, "Vzz_axis": "at 86° to its shortest bond (to Pt)"}}, "mean_isomer_shift_mm_per_s": 2.2}, "ground_state": {"method": "r²SCAN", "program": "dft", "energy_above_hull_meV_per_atom": 7, "magnetic_order": "none"}, "notes_on_the_results": {"notes": ["At Sn1 the asymmetry is so near 1 that the quadrupole splitting and Vzz have no sign.", "By Löwdin's projections, Sn1's valence shell holds 1.59 s and 2.66 p electrons, of which the p orbital along the axis of Vzz holds 0.83 electrons, and the two across it 0.91 each on average; Sn2's valence shell holds 1.63 s and 2.51 p electrons, of which the p orbital along the axis of Vzz holds 0.72 electrons, and the two across it 0.90 each on average. These counts move charge from anions to cations, so they compare only between sites with like neighbours, and to about 0.03 electron. In our tests an imbalance of under 0.2 electron followed the gradient poorly. In a few test crystals an s electron was worth about +3.6 mm/s of shift, and a p electron −0.4."]}, "run_times": {"this_property": ["r²SCAN single point with electric field gradients, 2 runs (7 atoms): 11 s (1,250 k-points) and 46 s (2,560 k-points) on 16 vCPUs (AMD EPYC).", "r²SCAN single point (7 atoms, 560 k-points): 14 s on 16 vCPUs (AMD EPYC).", "Together these used 19 vCPU-minutes."]}}